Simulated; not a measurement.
{"formula": "CeMn(AsO4)2", "space_group": "I-4m2", "property": "relaxed structure and formation energy", "method": {"name": "r²SCAN+U (U = 1 eV on Ce and 1.7 eV on Mn)", "program": "dft", "known_error": "On oxides and halides of Ce and uranium in our tests, it missed measured formation enthalpies by 0.04 eV per atom on average."}, "notes": ["A learned potential took the relaxation's first steps, and DFT finished it. No distortion of lower symmetry was looked for, except any that an order of spins or orbitals brings, so the crystal may be unstable against one.", "The hull is built from a list of measured and predicted phases of these elements, in the same method. Most of those were relaxed by a learned potential and then loosely by DFT, which in a few left the potential's cell as it was.", "The energies of the metals with a U, and of O₂, F₂ and Cl₂, each have a shift that is fitted to measured formation enthalpies.", "A label such as As1 counts that element's sites, in the structure's order.", "The formation energy is relative to Ce's fitted energy, Mn's fitted energy, black As (not its usual form) and O₂'s fitted energy.", "Our list of phases has no other structure of this formula, so none was compared.", "Its gap is called direct or indirect in the zone of the magnetic cell, which is twice as large as the crystal's primitive cell and folds its bands.", "In our tests on oxides of divalent Mn or Ni, the gap in r²SCAN with a U was mostly too narrow, by up to 1.8 eV.", "r²SCAN+U can choose the wrong magnetic order, or give one to a crystal that really has none."], "structure": {"cell": {"a": 7.011, "c": 6.321}, "sites": [["Ce", "2a", 0, 0, 0], ["Mn", "2c", 0, 0.5, 0.25], ["As", "2b", 0, 0, 0.5], ["As", "2d", 0, 0.5, 0.75], ["O", "8i", 0.1842, 0, 0.6742], ["O", "8i", 0.3168, 0, 0.0781]], "relaxed_in": "r²SCAN+U (U = 1 eV on Ce and 1.7 eV on Mn)", "before_relaxation": {"source": "a calculated one from the Alexandria database", "space_group": "I-4m2", "cell": {"a": 7.109, "c": 6.392}, "sites": [["Ce", "2a", 0, 0, 0], ["Mn", "2c", 0, 0.5, 0.25], ["As", "2b", 0, 0, 0.5], ["As", "2d", 0, 0.5, 0.75], ["O", "8i", 0.1837, 0, 0.6773], ["O", "8i", 0.3164, 0, 0.0757]]}}, "values": {"formation_energy_eV_per_atom": -2.165, "energy_above_hull_meV_per_atom": 22, "band_gap_eV": 1.59, "gap_is_direct": false, "least_direct_gap_eV": 1.63, "density_g_per_cm3": 5.06, "volume_Å3_per_atom": 12.94, "magnetic_order": "antiferromagnetic", "kind_of_order_is_decided_in_this_method": true, "net_moment_μB_per_formula_unit": 0.0, "dimensions_of_bonding": 3, "is_polar": false, "nearest_neighbours_Å": {"As–O": 1.68, "Mn–O": 2.27, "Ce–O": 2.28}, "neighbours": {"Ce": "8 O (4 at 2.28 and 4 at 2.43 Å) [distorted CeO₈ triangular dodecahedron]", "Mn": "8 O (4 at 2.27 and 4 at 2.44 Å)", "As1": "4 O at 1.70 Å [AsO₄ tetrahedron, angles 99 to 115°]", "As2": "4 O at 1.68 Å [AsO₄ tetrahedron, angles 100 to 115°]", "O1": "1 As at 1.70 Å, 1 Mn at 2.27 Å and 1 Ce at 2.43 Å", "O2": "1 As at 1.68 Å, 1 Ce at 2.28 Å and 1 Mn at 2.44 Å"}, "shortest_distances_of_other_pairs_Å": {"Ce–Mn": 3.85}, "lowest_mixture_of_other_formulas": [{"formula": "CeAsO4", "space_group": "P2_1/c", "share_of_atoms": 0.5, "formation_energy_eV_per_atom": -2.683, "structure_is_from": "the Materials Project"}, {"formula": "MnAsO4", "space_group": "P2_1/c", "share_of_atoms": 0.5, "formation_energy_eV_per_atom": -1.692, "structure_is_from": "the Materials Project"}], "energy_above_that_mixture_meV_per_atom": 22}, "notes_on_the_results": {"notes": ["Through its 8 O, Ce shares edges with 4 Mn and 2 As, and corners with 4 As. Through its 8 O, Mn shares edges with 4 Ce and 2 As, and corners with 4 As. Through its 4 O, As1 shares edges with 2 Ce, and corners with 4 Mn. Through its 4 O, As2 shares edges with 2 Mn, and corners with 4 Ce.", "The relaxed crystal is itself among the listed phases, one from Alexandria.", "Occupations of the f and d shells' natural orbitals, out of 1 for each spin, with U = 1 eV on Ce and 1.7 eV on Mn: Ce, 0.07 × 3, 0.06 × 2, 0.04, 0.03 in both spins; Mn, majority 1.00 × 3, 0.99 × 2 and minority 0.06, 0.04 × 3, 0.02."]}, "run_times": {"relaxation_and_ground_state": ["The learned potential PET-OMat, first guess at the structure, which DFT may not use (12 atoms): 12 s on 4 vCPUs (AMD EPYC).", "r²SCAN+U single point, 7 runs (spin-polarised): from 14 s (12 atoms, 4×4×4 k-mesh, light settings) to 62 s (48 atoms, 16 k-points, light settings) on 4 vCPUs (Intel Xeon), summing to 4.0 min.", "r²SCAN+U single point (24 atoms, 128 k-points, spin-polarised): 25 s on 16 vCPUs (AMD EPYC).", "r²SCAN+U relaxation (12 atoms, 4×4×4 k-mesh, spin-polarised, 7 steps): 1.7 min on 4 vCPUs (Intel Xeon).", "r²SCAN+U single point with band energies, 2 runs (24 atoms, 128 k-points, spin-polarised): 75 s (bands at 17 k-points) and 1.8 min (bands at 56 k-points) on 16 vCPUs (Intel Xeon).", "Together these used 79 vCPU-minutes."]}}